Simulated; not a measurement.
{"formula": "Fe2Rh9Cu", "space_group": "P4/mmm", "property": "plasma frequency and Fermi velocity", "method": {"name": "r²SCAN", "program": "The DFT code and BoltzTraP2 26.3.1", "known_error": "In our tests on 28 metals, its plasma frequencies missed the measured ones by 13% in the median and were mostly too high, most of all in the magnets Fe and FeSn, at 1.7 and 2.6 times the measured."}, "notes": ["BoltzTraP2 interpolated the bands from 2052 irreducible k-points. The sums over the Fermi surface are at 300 K, without spin–orbit coupling. The plasma frequency is Drude's, unscreened. All electrons are taken to have one mean free path λ, which isn't calculated. Correlations that make electrons heavier are left out.", "These are the figures of the magnetic order that is given, and can change much with that order.", "The remaining notes are on the crystal's structure and ground state.", "r²SCAN puts the magnetic metals Cr, Fe and Co too low in energy beside many of their compounds, so one that has been made can seem unstable, most of all where that element is among its competing phases.", "r²SCAN can give a metal moments that are too large, or that the real one lacks, and can choose the wrong order."], "caution": "The crystal's structure or ground state is in some doubt; see the notes after the results.", "structure": {"cell": {"a": 3.772, "c": 11.334}, "sites": [["Fe", "2g", 0, 0, 0.3317], ["Rh", "1c", 0.5, 0.5, 0], ["Rh", "2e", 0, 0.5, 0.5], ["Rh", "2h", 0.5, 0.5, 0.3333], ["Rh", "4i", 0, 0.5, 0.1667], ["Cu", "1a", 0, 0, 0]], "relaxed_in": "r²SCAN", "starting_structure": "a calculated one from the Alexandria database"}, "values": {"plasma_frequency_eV": 4.43, "rms_fermi_velocity_1e5_m_per_s": 3.38, "resistivity_times_mean_free_path_1e-16_ohm_m2": 9.27, "lowest_plasma_frequency_eV": 3.64, "highest_plasma_frequency_eV": 4.78, "resistivity_times_mean_free_path_along_best_axis_1e-16_ohm_m2": 8.07, "resistivity_times_mean_free_path_along_worst_axis_1e-16_ohm_m2": 13.2}, "ground_state": {"method": "r²SCAN", "program": "dft", "energy_above_hull_meV_per_atom": 44, "magnetic_order": "antiferromagnetic", "kind_of_order_is_decided_in_this_method": false}, "notes_on_the_results": {"notes": ["The plasma frequency is 4.78 eV in the ab plane and 3.64 along c, with a root mean square of 4.43. On their own k-mesh, these sums have 0.89 states per eV and atom at the Fermi level.", "The resistivity times λ is 8.07 × 10⁻¹⁶ Ω m² in the ab plane and 13.2 along c, with a harmonic mean of 9.27.", "The remaining notes are on the crystal's structure and ground state.", "The magnetic order is undecided, since the lowest states are too close to rank with confidence.", "Relaxing the crystal in its magnetic order failed or led to another order, so its structure is not its own minimum."]}, "run_times": {"this_property": ["r²SCAN single point with band energies, 15 runs (12 atoms, 486 k-points, spin-polarised): from 24 s (bands at 56 k-points) to 97 s (bands at 342 k-points) on 16 vCPUs, summing to 15 min.", "BoltzTraP2, band interpolation and Boltzmann transport, 5 runs (12 atoms): from 5 s (30 bands, 56 irreducible k-points) to 45 s (32 bands, 2,052 irreducible k-points) on 4 vCPUs (AMD EPYC), summing to 80 s.", "Together these used 4.0 vCPU-hours."]}}